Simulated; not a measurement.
{"formula": "ScCu4Zn8", "space_group": "I4/mmm", "property": "optical response and colour of a metal", "method": {"name": "r²SCAN", "program": "dft", "known_error": "In our tests on 21 metals, its reflectance near 633 nm missed the measured one by 4 percentage points in the median, but by 19 to 28 in copper, TiN and AuAl₂, and in an earlier test by 38 in VN."}, "notes": ["The spectrum is that of independent particles, without local fields or spin–orbit coupling. The free electrons' damping isn't calculated, but taken as 0.1 eV. The transitions between bands are smeared by 0.1 eV, and their lifetimes, which would smooth peaks and dips, are left out.", "A reflectance is a flat surface's at normal incidence, and the colour is that of its mirror reflection in daylight. They and ε are means over polarisations. The film is free-standing and has that mean ε, and the sunlight is AM1.5G. The sphere is far smaller than the wavelength, and a value for a range is a mean over photon energy. The dip is the lowest clear local minimum from 390 to 750 nm, and its place is only rough.", "r²SCAN puts the filled d bands of Cu too high, so any transitions from them begin too low, in a true metal by some tenths of an eV.", "The lowest plasmon is taken as the first energy at which ε₁ rises through zero with an ε₂ under 2, or under 5 if that zero is sharp. The strongest peak of energy loss can lie far higher. Over 8 eV ε₁ often grazes zero, so the plasmon can be many eV wide, and another zero could have counted. Its energy hasn't been tested against measurement."], "values": {"unscreened_plasma_energy_of_free_electrons_eV": 4.87, "least_unscreened_plasma_energy_over_polarisations_eV": 4.82, "polarisation_of_plasmon_and_onset": "none, as they are those of the mean ε", "lowest_plasmon_eV": 12.94, "interband_onset_eV": null, "reflectance_percent": {"450 nm": 50, "550 nm": 58, "633 nm": 73, "650 nm": 74}, "permittivity_at_633_nm": {"ε1": -14, "ε2": 13}, "dip_in_reflectance": {"wavelength_nm": 480, "reflectance_percent": 49}, "interband_ε2": {"0.5 eV": 157, "0.75 eV": 77, "1 eV": 42, "1.25 eV": 29, "1.5 eV": 24, "2 eV": 12, "3 eV": 15, "5 eV": 5.7}, "plasmonic_quality_−ε1/ε2_at_633_nm": 1.1, "colour_CIELAB": {"L*": 82, "a*": 8, "b*": 10, "C*": 13}, "sunlight_absorbed_by_an_opaque_piece_percent": 29, "daylight_through_a_10_nm_film_percent": 34, "width_of_hyperbolic_range_eV": 0.0, "absorption_of_a_small_sphere_in_water_um2_per_um3": {"400 to 700 nm": 19, "700 to 1350 nm": 3.1}, "mean_interband_ε2_from_800_to_2500_nm": 56}, "structure": {"cell": {"a": 8.563, "c": 4.895}, "sites": [["Sc", "2a", 0, 0, 0], ["Cu", "8f", 0.25, 0.25, 0.25], ["Zn", "8i", 0.3454, 0, 0], ["Zn", "8j", 0.2852, 0.5, 0]], "relaxed_in": "r²SCAN", "starting_structure": "a calculated one from the Alexandria database"}, "ground_state": {"method": "r²SCAN", "program": "dft", "energy_above_hull_meV_per_atom": 0, "magnetic_order": "none"}, "notes_on_the_results": {"notes": ["The free electrons' plasma energy is 4.87 eV (4.8 across c and 5.0 along c). With the transitions between bands, the lowest plasmon lies at 12.94 eV, where the mean ε₁ rises through zero and ε₂, with the free electrons' part, is 0.93.", "Up to 8 eV, the mean ε₂ of the transitions between bands has a local peak of 16 at 3.4 eV. It is already over 1 at 0.3 eV, the lowest energy that is looked at, so no onset is given. A clear window, in which it stays under 1 just above the plasmon, is looked for only where the plasmon lies under 5 eV.", "At 633 nm, depending on the polarisation, it reflects 72% across c and 75% along c, a contrast of 3 points.", "The absorption of a small sphere of it in water has no strong, clear peak between 0.5 and 5 eV, but rises to 79 μm² per μm³ by 5 eV. The sphere's plasmon needs ε₁ near −3.5 and a small ε₂.", "From 2.63 eV to 2.82 eV, ε₁ is negative for one polarisation and positive for another. But to count as hyperbolic it has to be larger in size than ε₂ in both, and no such range is 0.05 eV wide. Within that stretch it comes nearest at 2.76 eV, where ε is 0.31 + 15i across c and −3.8 + 11i along c."]}, "run_times": {"this_property": ["r²SCAN single point with independent-particle optics (13 atoms, 320 k-points, 80-point k-mesh for the optics, 156 bands, k·p interpolation between the k-points): 52 s on 4 vCPUs (AMD EPYC)."]}}